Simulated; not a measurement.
{"formula": "Y(SeO3)F", "space_group": "P2_1/m", "property": "point defect", "of": {"defect": "interstitial F"}, "method": {"name": "r²SCAN supercell at one k-point, searched from several starting structures in PBEsol, relaxed in VASP, given its energies by single points in our DFT code, corrected for its size, and set against HSE06's band edges", "program": "VASP 6.6.1 for the supercells' structures, with our DFT code for their energies, our DFT code for the band edges and the permittivity, and pydefect 0.10.1 for the correction", "known_error": "This sort of defect wasn't checked systematically, but donors' levels deeper than 0.1 eV were 0.4 eV from measured ones on average, and anion vacancies' 0.6 eV, and localised holes were up to 0.8 eV too deep; formation energies were 0.5 eV off for Schottky and Frenkel pairs, nearly all in halides, and a like calculation of neutral oxygen vacancies was 0.8 eV off. All those tests but the oxygen vacancies' had VASP's energies for the supercells, and not our DFT code's. The cells weren't relaxed again in our DFT code, which would usually change the energies only slightly."}, "notes": ["Charges from +1 to −1 were calculated, in a supercell of 48 atoms whose images lie 9.6 Å apart. There, at one mean-value k-point, away from Γ, VASP relaxed nine defect structures with PBEsol, and then, with r²SCAN, the best at each charge that the defect held. A relaxation stops, often at its first step in the second functional, once it is predicted to gain under 4 meV more in the first or 8 meV in the second, and that gain is counted. One that runs out of steps may have up to 50 meV left. The size correction (after Kumagai and Oba) uses a static permittivity of 4.9 to 10.1 by axis.", "The remaining notes are on the crystal's structure and ground state.", "A real form can lie above another if it is made at high pressure or temperature. DFT can also misrank two forms, as r²SCAN puts rutile above anatase, and hcp Co above bcc.", "The gap in r²SCAN is typically 20 to 30% too narrow, by our tests."], "caution": "Some of these results are doubtful; see the notes after them.", "structure": {"cell": {"a": 4.387, "b": 7.013, "c": 6.562, "beta": 95.62}, "sites": [["Y", "2e", 0.0397, 0.25, 0.1326], ["Se", "2e", 0.8175, 0.25, 0.6486], ["O", "2e", 0.0777, 0.25, 0.4796], ["O", "4f", 0.0564, 0.574, 0.1806], ["F", "2e", 0.5392, 0.25, 0.1412]], "relaxed_in": "r²SCAN", "starting_structure": "a calculated one from the Materials Project"}, "values": {"host_band_gap_eV": 5.5, "stable_charges": [1, 0, -1], "transition_levels": [{"charges": "+1/0", "above_valence_band_eV": null, "below_conduction_band_eV": null}, {"charges": "0/-1", "above_valence_band_eV": 1.3, "below_conduction_band_eV": 4.2, "kind": "hole localised at the defect"}], "formation_energy_with_fermi_level_at_valence_band_top_eV": {"+1": null, "0": 1.5, "-1": 2.8}, "formation_energy_with_fermi_level_in_mid_gap_eV": 0.05, "growth_for_these_energies": {"favours_the_defect": "most", "chemical_potentials_from_elements_at_0_K_eV": {"F": -2.86}, "in_equilibrium_with": ["the phases into which the crystal would decompose, in its place", "O₂ gas at 1000 K and 1 bar", "elemental Se", "solid YF₃ from the Materials Project", "solid Y₃(SeO₃)₄F (structure by analogy)"]}, "opposite_growth": {"chemical_potentials_from_elements_at_0_K_eV": {"F": -3.33}, "in_equilibrium_with": ["the phases into which the crystal would decompose, in its place", "elemental Se", "solid YF₃ from the Materials Project", "solid Y₃(SeO₃)₄F (structure by analogy)", "solid Y₃O₂F₅ (structure by analogy)"], "adds_to_formation_energy_eV": 0.47}, "unpaired_electrons": {"+1": 0, "0": 1, "-1": 0}}, "ground_state": {"method": "r²SCAN", "program": "our DFT code", "energy_above_hull_meV_per_atom": 11, "magnetic_order": "none"}, "notes_on_the_results": {"notes": ["Aligned by the mean electrostatic potential, HSE06's valence-band top lies 0.60 eV below r²SCAN's, and its conduction-band bottom 0.46 eV above r²SCAN's, whose gap is 4.44 eV with the supercell's settings. Unless it is said below, a deep level stays put while those edges move, so its depth changes by that edge's shift.", "The formation energies and levels are from single points in our DFT code with r²SCAN, at the same k-point, on the structures that VASP relaxed: the perfect cell's and the defect's at charges of +1, 0 and −1, and also as the trapped hole distorts it. The elements' energies are our DFT code's too, as the chemical potentials are. The structures, the spins, the orbitals that decide which states count and the relaxation that follows a capture are VASP's. So are r²SCAN's own gap and band edges above, and the energy by which the perfect crystal traps a carrier, which therefore compares only roughly with the energies here.", "The level (+1/0) isn't settled, since if the localised hole comes out too deep, it comes out too near the valence band. At the level (0/−1) the hole is localised on and around one O (one with 1 Se and 1 Y neighbours). Its energy is taken from the orbital that it empties, in the distorted cell with that orbital filled, since r²SCAN would spread it out, and moves with the valence-band top from r²SCAN to HSE06. In our tests holes that spread this far over their neighbours came out 0.2 to 0.3 eV too deep in a cell of the usual size.", "At a charge of −1, it has 2 Y at 2.27 Å, 1 F at 2.40 Å, 1 Se at 2.74 Å and 2 O at 2.75 Å, and one F atom has moved 1.2 Å away from it. At a charge of +1, it has 2 Y at 2.23 to 2.36 Å, 2 O at 2.59 Å and 1 Se at 2.66 Å, and one O atom has moved 1.7 Å away from it. At a charge of 0 the defect has the localised hole. 26% of its orbital is on one O, with 25% on one Se and 36% in all on three more O nearby. The first O's bond to Se, of 1.67 Å, shortens by 0.02 Å, and its bond to Y, of 2.31 Å, lengthens by 0.10 Å. At another O, the angle between its two bonds closes from 136° to 122°. Of the atoms that hold it, two O close from 4.40 to 3.80 Å.", "These energies put the crystal 11 meV per atom above its competing phases of other formulas, which is within the functional's error, so it is taken as level with them, which narrows the chemical potentials' range or fixes them. From its element at 0 K, whatever else that would form, it costs 2.86 eV less.", "The following capture's numbers are only for information, and aren't settled, since the carrier is loosely trapped, and in GaN such a one's emission came out 0.8 eV too low. At a charge of 0 the defect can capture an electron from the conduction-band bottom, which frees 4.20 eV. The atoms then move, by 5.0 amu^½ Å in mass-weighted distance, and give 1.18 eV to phonons, so the emission peaks at 3.02 eV. Of that relaxation, 0.42 eV is the correction for the cell's size, mostly for the ions' polarisation beyond it. The motion and its forces are only those within the cell. By the forces that set off that motion, the phonons' mean energy is 59 meV, and so the Huang–Rhys factor is 20. That makes the band 0.62 eV wide at half its height in the cold, and 0.69 eV at 300 K. The two states' parabolas cross 1.9 eV up, which is the classical barrier to capture without light. Any error in HSE06's gap passes into these energies.", "By this method a hole also traps itself in the perfect crystal, by 0.65 eV, so no more than the rest of its depth binds it to the defect.", "F₂ and O₂ are taken as no richer than at 1000 K and 1 bar, and all else is at 0 K. With the Fermi level less than 2.70 eV below the conduction-band bottom its energy is below zero, so it would form until it had pushed the Fermi level back.", "The charge 0 is stable by only 0.17 eV, which is within this method's error, so it may not be stable at all. Only its likeliest places were calculated, so a lower one may have been missed. Only the nearest neighbours are listed, so longer bonds may be left out. HSE06 often makes so wide a gap too narrow, by a few tenths of an eV or, in the widest, by over 2 eV, so levels may lie further from one edge or both than is given, and one just inside the true gap may be missed. The edges' error also passes into the formation energies of charged states, and of those with a shallow or localised carrier.", "At one or more charges, the potentials at the distant atoms, on which the correction for the supercell's size is aligned, disagree among themselves. So that correction is unusually uncertain there, and the values that it's likeliest to spoil aren't given.", "The remaining notes are on the crystal's structure and ground state.", "Another structure of this formula, one from the Materials Project in space group P2_1/c, lies 7 meV per atom below the crystal."]}, "run_times": {"this_property": ["Our DFT code, r²SCAN single point, 6 runs: from 6 s (12 atoms, 48 k-points) to 97 s (48 atoms, 1 k-point) on 4 vCPUs (Intel Xeon), summing to 2.9 min.", "Our DFT code, HSE06 single point with band energies (12 atoms, 24 k-points, bands at 3 k-points): 42 s on 16 vCPUs (Intel Xeon).", "Our DFT code, r²SCAN single point with band energies, 2 runs (12 atoms, 84 k-points): 10 s (bands at 4 k-points) and 26 s (bands at 14 k-points) on 4 vCPUs (Intel Xeon).", "Our DFT code, r²SCAN DFPT Γ-point phonons, permittivity and Born charges with their ground state (12 atoms, 48 k-points, further k-points of its own for the field's response): 40 s on 4 vCPUs (AMD EPYC 9R45).", "pydefect, finite-size charge corrections, 21 runs: 2 to 3 s each on 4 vCPUs, summing to 46 s.", "Its runs, timed or not, include those on the perfect crystal, and any on an element, but not those behind its hull of competing phases."]}}